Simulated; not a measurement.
{"formula": "SiC", "crystal": "4H-SiC", "space_group": "P6_3mc", "property": "how much a point defect lowers the lattice thermal conductivity", "of": {"defect": "Rh on C's site", "site": "2a (0, 0, 0.1874)", "charge": 1, "unpaired_electrons": 0, "guest's_distance_from_that_site_in_r²SCAN_Å": 0.46, "masses_amu": {"Rh": 102.9, "C": 12.0}, "1e20_per_cm3_as_percent_of_the_atoms": 0.1}, "series": ["Defects on C's site in 4H-SiC, at a charge of +1, as scatterers of heat", "Rh on C's site in 4H-SiC, at each charge, as a scatterer of heat", "Rh on C's site in different crystals, at a charge of +1, as a scatterer of heat"], "method": {"programs": "VASP 6.6.1 for the forces, phono3py 4.13 for three-phonon scattering and the Boltzmann equation, FourPhonon 1.3 for four-phonon scattering, and our own scripts for the sum over the three lowest branches, isotope scattering (by Tamura's formula), relaxations, force constants and T-matrix", "steps": ["The defect's spin and starting structure were taken from a separate search of ours in VASP, among several structures.", "It was relaxed in r²SCAN in supercells of 72 and 256 sites, and from r²SCAN's structure in HSE06 and in PBEsol in 72, each at that method's own lattice constants, in a uniform background charge. Since one k-point can distort a defect in the small supercell, r²SCAN relaxed it there with 3 symmetric ones, and the force that one alone then leaves was taken out of the other two methods' relaxations. Its distances and stretching constants are given for the large supercell in r²SCAN, and for the small one in the other two.", "In each of those, force constants were calculated for the guest and its first neighbours, and for any far-moved or spin-bearing atoms and their neighbours, by moves of ±0.02 Å, with symmetry used for equivalent atoms. In r²SCAN's small supercell that was done for the nearest 19 atoms, out to about the second neighbours, and every method takes the outer ones' part from there. HSE06 and PBEsol take the change from the small supercell to the large one from r²SCAN. Further out, to about 8 Å, the change in the force constants comes from the defect's strain and the pure crystal's third-order constants.", "Each phonon's rate of scattering is the T-matrix's, which holds to all orders for one defect in an endless crystal (after Mingo and others, 2010). It's averaged over the defect's orientations, multiplied by the concentration, and added to the phonon's other rates. A rate that is given for a frequency is a weighted mean over the phonons within about 12% of it, each scaled to it as the fourth power (or within about 20% and as the square, for the pure crystal's). So near a sharp resonance it can be far from the rate at that very frequency. Mass and bonds interfere, so their separate parts don't add up to the whole. A resonance here is a frequency at which one scattering channel's phase shift rises through an odd multiple of π/2, where that channel scatters as strongly as it can. It may be sharp or very broad, and is counted only if the shift goes on by at least 0.1π before it falls back. The shifts are found with the crystal's spectrum smoothed over about 0.2% of its highest frequency, so a resonance that needs a sharper feature of that spectrum, such as a flat band's edge, isn't counted. In 200 tests on coarser grids of frequencies and wavevectors, 96% gave the same result within 3%. In the others the lowest resonance moved by up to 60%, or was found on only one grid.", "The pure crystal was relaxed in each method, at 0 K and with no thermal expansion. HSE06's was relaxed in r²SCAN with the hybrid's change in the forces and stress added, as found in a supercell of 72 atoms.", "Its harmonic force constants come from moving each atom by ±0.02 Å, in r²SCAN in a supercell of 256 atoms. HSE06's and PBEsol's are those, plus the method's own difference from r²SCAN in 72 atoms. Each supercell has one k-point, away from Γ, and a cutoff of 420 eV. The dipoles' long-range part has VASP's Born charges in PBEsol, and the electronic permittivity in r²SCAN from our DFT code. It's multiplied by 1.02 in HSE06 and 0.92 in PBEsol, as fitted to their distant force constants.", "Its third- and fourth-order constants were fitted to the forces in small, randomly shaken supercells, in r²SCAN and in PBEsol. HSE06 has no fit of its own. It takes r²SCAN's, with the third order multiplied by 1.03, the ratio of the two methods' cubic forces in one shaken supercell.", "The conductivity is the lattice's alone, with three-phonon, four-phonon and natural isotope scattering, and is a mean over directions unless one is named. Relaxation times were summed over a mesh of 3,703 wavevectors, except in the three lowest branches, which our own script summed over 6,000 distinct ones that crowd towards Γ. There the three- and four-phonon rates are interpolated, with the three-phonon ones near Γ calculated on meshes two and four times as fine. For longer waves than were calculated, both are taken to fall as the square of the frequency. What the full solution of the Boltzmann equation adds to the relaxation times' result was taken from a mesh of 1,125 wavevectors, and the tunnelling between branches was added."], "known_error": "This method missed our pass mark against measurements at 300 K. For 11 impurities that give few free carriers, r²SCAN's added thermal resistivity is typically off by a factor of 1.6, either way, where the mark was 1.5. The worst three are off by 2.5 to 3, and the conductivity itself typically by 22%. Of 21 pairs of their samples that differ clearly, 15 are in the right order. A twelfth impurity gave no result. It's much worse for dopants that give free carriers. For five in Si, 3C-SiC and GaN, the measured added resistivity is typically four times r²SCAN's, and can be far more, probably because the carriers' own scattering is left out. So these values aren't those of a crystal with that many free carriers. The change in the force constants is cut off beyond the nearest atoms, in every method alike. Against r²SCAN's own forces for a frozen sound wave, on ten dopants, that put the bonds' part of the scattering off by about 10% in the middle of the acoustic band, and by a typical factor of 1.5 (2.7 at worst) at the lowest frequencies tested, either way. Against published calculations of 12 defects, r²SCAN's added resistivity is within 40% for nine. For three shallow dopants it's about two to four times smaller than theirs, which we haven't explained."}, "results": {"r²SCAN": {"mean_conductivity_at_300_K_without_free_carriers_W_per_m_K": {"pure": 412, "1e17 per cm³": 406, "1e18 per cm³": 377, "1e19 per cm³": 281, "1e20 per cm³": 123, "1e21 per cm³": 36.2}, "defects_per_cm3_that_lower_it_by": {"a tenth": 1.3e+18, "half": 3e+19}, "with_1e20_defects_per_cm3": {"fall_at_300_K_percent": 70, "added_thermal_resistivity_at_300_K_m_K_per_kW": 5.7, "conductivity_at_300_K_with_part_of_the_scattering_W_per_m_K": {"the change of mass alone": 155, "the change of the bonds alone": 202}, "other_conductivities_W_per_m_K": {"across c, at 300 K": {"pure": 438, "with_defects": 128}, "along c, at 300 K": {"pure": 360, "with_defects": 114}, "at 200 K": {"pure": 898, "with_defects": 177}, "at 400 K": {"pure": 260, "with_defects": 98.7}, "at 600 K": {"pure": 150, "with_defects": 73.3}, "with boundaries that limit free paths to 20 nm, at 300 K": {"pure": 32.1, "with_defects": 23.3}, "with boundaries that limit free paths to 100 nm, at 300 K": {"pure": 93.8, "with_defects": 46.4}, "with boundaries that limit free paths to 1000 nm, at 300 K": {"pure": 233, "with_defects": 71.5}}, "below_which_half_of_the_heat_is_carried_by_relaxation_times_at_300_K": {"frequency_THz": {"pure": 5.1}, "free_path_nm": {"pure": 700}}, "mean_scattering_rates_of_phonons_at_300_K_per_ns": {"2 THz": {"by_the_defects": 16, "by_their_mass_alone": 0.94, "by_their_bonds_alone": 0.4, "in_the_pure_crystal": 1.9}, "3 THz": {"by_the_defects": 21, "by_their_mass_alone": 6.9, "by_their_bonds_alone": 36, "in_the_pure_crystal": 6.6}, "4 THz": {"by_the_defects": 320, "by_their_mass_alone": 43, "by_their_bonds_alone": 18, "in_the_pure_crystal": 6.6}, "6 THz": {"by_the_defects": 67, "by_their_mass_alone": 370, "by_their_bonds_alone": 30, "in_the_pure_crystal": 22}, "8 THz": {"by_the_defects": 120, "by_their_mass_alone": 89, "by_their_bonds_alone": 150, "in_the_pure_crystal": 30}, "12 THz": {"by_the_defects": 160, "by_their_mass_alone": 74, "by_their_bonds_alone": 130, "in_the_pure_crystal": 100}}}, "lowest_resonance": {"frequency_THz": 2.3}, "the_guest's_neighbours": [{"to": "3 Si", "distance_Å": 2.21, "stretching_constant_eV_per_Å2": 14.2}, {"to": "1 Si", "distance_Å": 2.24, "stretching_constant_eV_per_Å2": 11.7}], "C's_neighbours_in_the_pure_crystal": [{"to": "4 Si", "distance_Å": 1.89, "stretching_constant_eV_per_Å2": 10.1}], "principal_stiffnesses_against_moving_that_atom_alone_eV_per_Å2": {"Rh": [20.4, 20.4, 25.7], "C in the pure crystal": [25.3, 25.3, 25.5]}}, "HSE06": {"mean_conductivity_at_300_K_without_free_carriers_W_per_m_K": {"pure": 454, "1e17 per cm³": 448, "1e18 per cm³": 412, "1e19 per cm³": 302, "1e20 per cm³": 133, "1e21 per cm³": 40.2}, "defects_per_cm3_that_lower_it_by": {"a tenth": 1.1e+18, "half": 2.8e+19}, "with_1e20_defects_per_cm3": {"fall_at_300_K_percent": 71, "added_thermal_resistivity_at_300_K_m_K_per_kW": 5.3, "conductivity_at_300_K_with_part_of_the_scattering_W_per_m_K": {"the change of mass alone": 163, "the change of the bonds alone": 220}, "other_conductivities_W_per_m_K": {"across c, at 300 K": {"pure": 482, "with_defects": 137}, "along c, at 300 K": {"pure": 396, "with_defects": 125}, "at 200 K": {"pure": 973, "with_defects": 194}, "at 400 K": {"pure": 287, "with_defects": 106}, "at 600 K": {"pure": 165, "with_defects": 78.5}, "with boundaries that limit free paths to 20 nm, at 300 K": {"pure": 33.0, "with_defects": 23.6}, "with boundaries that limit free paths to 100 nm, at 300 K": {"pure": 98.2, "with_defects": 46.6}, "with boundaries that limit free paths to 1000 nm, at 300 K": {"pure": 251, "with_defects": 71.7}}, "below_which_half_of_the_heat_is_carried_by_relaxation_times_at_300_K": {"frequency_THz": {"pure": 5.1}, "free_path_nm": {"pure": 820}}, "mean_scattering_rates_of_phonons_at_300_K_per_ns": {"2 THz": {"by_the_defects": 2.0, "by_their_mass_alone": 0.94, "by_their_bonds_alone": 0.22, "in_the_pure_crystal": 1.8}, "3 THz": {"by_the_defects": 260, "by_their_mass_alone": 6.9, "by_their_bonds_alone": 1.3, "in_the_pure_crystal": 6.0}, "4 THz": {"by_the_defects": 350, "by_their_mass_alone": 42, "in_the_pure_crystal": 5.9}, "6 THz": {"by_their_mass_alone": 370, "by_their_bonds_alone": 39, "in_the_pure_crystal": 20}, "8 THz": {"by_the_defects": 120, "by_their_mass_alone": 88, "by_their_bonds_alone": 150, "in_the_pure_crystal": 30}, "12 THz": {"by_the_defects": 170, "by_their_mass_alone": 73, "by_their_bonds_alone": 140, "in_the_pure_crystal": 91}}}, "lowest_resonance": {"frequency_THz": 3.1}, "the_guest's_neighbours": [{"to": "3 Si", "distance_Å": 2.2, "stretching_constant_eV_per_Å2": 14.0}, {"to": "1 Si", "distance_Å": 2.25, "stretching_constant_eV_per_Å2": 10.3}], "C's_neighbours_in_the_pure_crystal": [{"to": "4 Si", "distance_Å": 1.88, "stretching_constant_eV_per_Å2": 10.6}], "principal_stiffnesses_against_moving_that_atom_alone_eV_per_Å2": {"Rh": [19.5, 19.5, 25.6], "C in the pure crystal": [26.1, 26.1, 26.2]}}, "PBEsol": {"mean_conductivity_at_300_K_without_free_carriers_W_per_m_K": {"pure": 415, "1e17 per cm³": 409, "1e18 per cm³": 376, "1e19 per cm³": 275, "1e20 per cm³": 119, "1e21 per cm³": 35.8}, "defects_per_cm3_that_lower_it_by": {"a tenth": 1.1e+18, "half": 2.7e+19}, "with_1e20_defects_per_cm3": {"fall_at_300_K_percent": 71, "added_thermal_resistivity_at_300_K_m_K_per_kW": 6.0, "conductivity_at_300_K_with_part_of_the_scattering_W_per_m_K": {"the change of mass alone": 150, "the change of the bonds alone": 190}, "other_conductivities_W_per_m_K": {"across c, at 300 K": {"pure": 440, "with_defects": 123}, "along c, at 300 K": {"pure": 363, "with_defects": 111}, "at 200 K": {"pure": 888, "with_defects": 170}, "at 400 K": {"pure": 262, "with_defects": 95.5}, "at 600 K": {"pure": 151, "with_defects": 71.0}, "with boundaries that limit free paths to 20 nm, at 300 K": {"pure": 31.6, "with_defects": 22.7}, "with boundaries that limit free paths to 100 nm, at 300 K": {"pure": 92.0, "with_defects": 44.6}, "with boundaries that limit free paths to 1000 nm, at 300 K": {"pure": 230, "with_defects": 68.0}}, "below_which_half_of_the_heat_is_carried_by_relaxation_times_at_300_K": {"frequency_THz": {"pure": 4.9}, "free_path_nm": {"pure": 850}}, "mean_scattering_rates_of_phonons_at_300_K_per_ns": {"2 THz": {"by_their_mass_alone": 1.1, "by_their_bonds_alone": 0.35, "in_the_pure_crystal": 2.2}, "3 THz": {"by_the_defects": 36, "by_their_mass_alone": 8.6, "in_the_pure_crystal": 6.0}, "4 THz": {"by_the_defects": 460, "by_their_mass_alone": 59, "in_the_pure_crystal": 5.8}, "6 THz": {"by_the_defects": 64, "by_their_mass_alone": 290, "by_their_bonds_alone": 61, "in_the_pure_crystal": 23}, "8 THz": {"by_the_defects": 130, "by_their_mass_alone": 74, "by_their_bonds_alone": 140, "in_the_pure_crystal": 35}, "12 THz": {"by_the_defects": 170, "by_their_mass_alone": 76, "by_their_bonds_alone": 120, "in_the_pure_crystal": 100}}}, "lowest_resonance": {"frequency_THz": 2.4}, "the_guest's_neighbours": [{"to": "3 Si", "distance_Å": 2.21, "stretching_constant_eV_per_Å2": 13.6}, {"to": "1 Si", "distance_Å": 2.25, "stretching_constant_eV_per_Å2": 11.0}], "C's_neighbours_in_the_pure_crystal": [{"to": "4 Si", "distance_Å": 1.89, "stretching_constant_eV_per_Å2": 10.2}], "principal_stiffnesses_against_moving_that_atom_alone_eV_per_Å2": {"Rh": [18.8, 18.8, 24.6], "C in the pure crystal": [24.3, 24.3, 24.3]}}}, "structure": {"host": {"cell_in_Å": {"r²SCAN": {"a": 3.076, "c": 10.071}, "HSE06": {"a": 3.069, "c": 10.048}, "PBEsol": {"a": 3.079, "c": 10.08}}, "sites_in_r²SCAN": [["Si", "2a", 0.0, 0.0, 0.0], ["Si", "2b", 0.3333, 0.6667, 0.25], ["C", "2a", 0.0, 0.0, 0.1874], ["C", "2b", 0.3333, 0.6667, 0.4381]], "starting_structure": "a calculated one from the Alexandria database"}, "the_guest's_place_in_r²SCAN_as_fractions_of_the_cell": [0.998, 0.999, 0.142], "nearby_atoms_in_r²SCAN_in_Å_from_the_guest_with_x_along_a_and_y_in_the_plane_of_a_and_b": [["Rh", 0.0, 0.0, 0.0], ["Si", 0.0, 1.89, 1.14], ["Si", 1.64, -0.94, 1.14], ["Si", -1.64, -0.94, 1.14], ["Si", 0.0, 0.0, -2.24], ["C", -1.59, 0.92, -2.1], ["C", 0.0, -1.83, -2.1], ["C", 1.59, 0.92, -2.11], ["C", -1.56, 2.7, 0.46], ["C", 1.56, -2.7, 0.46], ["C", 3.12, 0.01, 0.46], ["C", 1.56, 2.7, 0.46], ["C", -3.11, 0.01, 0.46], ["C", -1.55, -2.7, 0.46]]}, "notes": {"on all the methods": ["These values are for this defect alone, spread at random, with no clusters or precipitates. The higher concentrations may be far more than the crystal can dissolve.", "A charged defect comes with free carriers or with other defects that balance its charge, and their own scattering is left out, as is any heat that carriers conduct. For a shallow dopant, the free carriers can scatter more than the dopant does.", "The charge's pull on the ions is included only within the supercell. In 16 tests in r²SCAN, carrying it on to 11 Å by Coulomb's law typically raised the added resistivity by about 10% (from −4 to +21%), so it's probably a little low here, unless other charges screen that pull. The rates at the lowest frequencies typically rose by half, and at most nearly threefold, while some others fell. In 56 more tests it moved the lowest resonance by over 10% in about a tenth, and at most by a factor of two.", "Spin–orbit coupling is left out.", "In r²SCAN, the added resistivity at 1e20 per cm³ changes by 4.9% without the finest mesh of wavevectors, by relaxation times, and by 1.8% if the second neighbours' own force constants come from the strain alone.", "In the small supercell, one k-point leaves a force of up to 0.18 eV/Å in r²SCAN on the structure that was relaxed with several. So the defect feels its periodic images strongly there, and the other methods' differences from r²SCAN are less sure.", "The pure crystal's own force constants and scattering rates were calculated once beforehand, in 392 core-hours, which the runs below leave out.", "VASP prints its BRMIX warning once in a charged cell's first, rough run, since that starts from neutral atoms' density. That one is harmless."]}, "run_times": ["r²SCAN relaxation in VASP, 3 runs (72 to 256 atoms): 599 to 1,887 s each on 32 vCPUs (AMD EPYC, Intel Xeon).", "r²SCAN relaxation in VASP (72 atoms): 70 s on 16 vCPUs (AMD EPYC).", "r²SCAN force constants in VASP (72 atoms): 1,447 s on 16 vCPUs (AMD EPYC).", "the change in the force constants, and the supercell's stability, 4 runs: 2 to 3 s each on 4 vCPUs (AMD EPYC, Intel Xeon).", "r²SCAN force constants in VASP, 5 runs (256 atoms): 1,445 to 3,037 s each on 32 vCPUs (AMD EPYC, Intel Xeon).", "the T-matrix, and the Boltzmann equation in phono3py, 3 runs: 250 to 317 s each on 16 vCPUs (AMD EPYC, Intel Xeon).", "the scattering's phase shifts, for any resonances, 3 runs: 55 to 95 s each on 16 vCPUs (AMD EPYC).", "HSE06 relaxation in VASP (72 atoms): 493 s on 16 vCPUs (AMD EPYC).", "HSE06 force constants in VASP (72 atoms): 2,908 s on 16 vCPUs (AMD EPYC).", "PBEsol relaxation in VASP (72 atoms): 163 s on 16 vCPUs (AMD EPYC).", "PBEsol force constants in VASP (72 atoms): 482 s on 16 vCPUs (AMD EPYC)."]}